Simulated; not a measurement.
{"formula": "GdB6", "space_group": "Pm-3m", "property": "Bader charges", "method": {"name": "r²SCAN, with Bader's analysis of the density", "program": "our DFT code", "known_error": "In our tests on over 100 crystals, our DFT code's and VASP's mean charges of an element differed by 0.01 e in the median, and by about 0.3 e at most, in perchlorates, where our DFT code's match a calculation with all the electrons."}, "notes": ["A Bader charge is not an oxidation state: in a salt it's usually smaller, and in an alloy it also counts how the atoms share the space.", "Our own script averages the atoms' charges, and gives any maximum of the density on a bond between two like atoms of a non-metal or metalloid to those atoms.", "Electrons between the atoms, as in an electride, count as an atom's unless the density has a maximum there.", "The remaining notes are on the crystal's structure and ground state.", "r²SCAN can choose the wrong magnetic order in a metal."], "values": {"mean_charges_e": {"Gd": 1.82, "B": -0.3}, "mean_basin_volumes_Å3": {"Gd": 16.7, "B": 8.7}}, "structure": {"cell": {"a": 4.1}, "sites": [["Gd", "1a", 0, 0, 0], ["B", "6f", 0.1991, 0.5, 0.5]], "relaxed_in": "r²SCAN", "starting_structure": "a measured one from the Crystallography Open Database"}, "ground_state": {"method": "r²SCAN", "program": "our DFT code", "energy_above_hull_meV_per_atom": 0, "magnetic_order": "antiferromagnetic"}, "run_times": {"this_property": ["Our DFT code, r²SCAN single point with Bader charges (14 atoms, 686 k-points, spin-polarised): 22 s on 16 vCPUs (AMD EPYC)."]}}